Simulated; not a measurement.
{"formula": "AgMg2AlTe4", "space_group": "I-42m", "property": "point defect", "of": {"defect": "Mg vacancy"}, "method": {"name": "HSE06 supercell at one k-point, with the atoms held where r²SCAN+rVV10 left them after a search in PBEsol, and corrected for its size", "program": "VASP 6.6.1, with our DFT code for the band gap and the permittivities, and pydefect 0.10.1 for the correction", "known_error": "This sort of defect wasn't checked systematically, but donors' levels deeper than 0.1 eV were 0.3 eV from measured ones on average, and anion vacancies' 0.5 eV; it binds localised holes less deeply than our study in r²SCAN, by up to 2 eV in the widest gaps."}, "notes": ["Charges from +4 to −2 were calculated, in a supercell of 48 atoms whose images lie 11.9 Å apart. There, at one mean-value k-point, away from Γ, VASP relaxed 30 defect structures with PBEsol, and then, with r²SCAN+rVV10, the best at each charge that the defect held. A relaxation stops, often at its first step in the second functional, once it is predicted to gain under 4 meV more in the first or 8 meV in the second, and that gain is counted. One that runs out of steps may have up to 50 meV left. The size correction (after Kumagai and Oba) uses a static permittivity of 8.0 to 8.1 by axis.", "The remaining notes are on the crystal's structure and ground state.", "r²SCAN+rVV10 puts Cu's and Ag's filled d levels too high, so such a compound's gap is typically 0.6 to 1.1 eV too narrow, and can close.", "With spin–orbit coupling a gap in r²SCAN+rVV10 is usually too narrow, so it needn't be nearer the real one than the gap without."], "caution": "Some of these results are doubtful; see the notes after them.", "structure": {"cell": {"a": 6.402, "c": 12.414}, "sites": [["Ag", "2a", 0, 0, 0], ["Mg", "4d", 0, 0.5, 0.25], ["Al", "2b", 0, 0, 0.5], ["Te", "8i", 0.2378, 0.2378, 0.3794]], "relaxed_in": "r²SCAN+rVV10", "starting_structure": "a calculated one from the Alexandria database"}, "values": {"host_band_gap_eV": 2.68, "stable_charges": [2, 0, -1, -2], "further_charges_may_be_stable": true, "transition_levels": [{"charges": "+2/0", "above_valence_band_eV": null, "below_conduction_band_eV": null}, {"charges": "0/-1", "above_valence_band_eV": null, "below_conduction_band_eV": null}, {"charges": "-1/-2", "above_valence_band_eV": 0.89, "below_conduction_band_eV": 1.78}]}, "ground_state": {"method": "r²SCAN+rVV10", "program": "our DFT code", "energy_above_hull_meV_per_atom": 6, "magnetic_order": "none"}, "notes_on_the_results": {"notes": ["VASP then ran HSE06 on seven of the defect's structures and on the perfect cell, with the atoms held. Those are the states that were stable in r²SCAN or might become so, and the hybrid hasn't tested any other charge. The valence-band top is the perfect cell's highest level, moved by r²SCAN's step from its k-point to the true top, and the gap of 2.7 eV is HSE06's by our DFT code. These values leave out spin–orbit coupling, which narrows the ground state's gap by 0.19 eV.", "A carrier that is widely spread in r²SCAN isn't shown to be localised in the hybrid. In so small a cell its exchange with itself and the size correction then make its level too deep, so that isn't settled. In our tests such acceptors came out 0.15 to 0.35 eV deeper than measured.", "As the Fermi level rises through the gap, the defect's charge goes from +2 to 0, then −1, then −2. (+2/0) isn't settled, and came out 0.25 eV above the valence-band top and 2.43 eV below the conduction-band bottom. It takes more than one electron at once (negative U), and there the charge +1 lies 0.19 eV higher. (0/−1) isn't settled, and came out 0.43 eV above the valence-band top and 2.25 eV below the conduction-band bottom. (−1/−2) lies 0.89 eV above the valence-band top and 1.78 eV below the conduction-band bottom.", "Counting from the valence-band top, the study from r²SCAN+rVV10's energies, in the same gap, has (+2/+1) at 0.06 eV; (+1/0) at 0.12 eV; (0/−1) unsettled at 0.16 eV; (−1/−2) at 1.16 eV. That study's energy at a charge of −1 isn't plain r²SCAN's, whose self-interaction tends to spread a carrier. The trapped hole's energy is taken from its orbital, as calculated in the same structure without that carrier. Not all of that study's levels are settled.", "At a charge of −2, its 4 nearest Te (at first 2.78 Å away) move about 0.25 Å inwards. At a charge of −1, with one unpaired electron and 47% of the atoms' spin on one Te, its 4 nearest Te (at first 2.78 Å away) move by up to 0.1 Å outwards and 0.3 Å inwards. At a charge of 0, with two unpaired electrons and 59% of the atoms' spin on four Te, its 4 nearest Te (at first 2.78 Å away) move about 0.2 Å inwards. At a charge of +2, one Te atom nearby moves 3.4 Å, into the empty site, and then has 3 Te at 2.92 to 3.00 Å.", "With self-interaction taken out, the study in r²SCAN traps a hole 1.16 eV from the valence-band top, at a charge of −1. Methods can differ by half an eV or more on such a carrier, even on one structure.", "At a charge of 0 at least one starting structure didn't settle, or rearranged the whole cell, and is left out. At a charge of 0 or above, the vacancy's holes can bond the anions around it in many ways. So further starting structures brought those anions together, or moved one towards the empty site. The most promising new structures, if any, were also relaxed in r²SCAN+rVV10, and count where it finds them clearly lower. A still lower one isn't ruled out. That near the valence-band top, and at so high a charge, (+2/0) may not lie in the gap at all, given the error of the correction for the cell's size.", "Each charge's spin was chosen at a k-point that splits degenerate levels, and in PBEsol unless another came close there, so a higher one may be the true one. At a charge of +2 it has in effect become Te on Mg's site beside a vacancy of Te. No barrier to that change was calculated, so a plain vacancy may persist, with other levels. Only the nearest neighbours are listed, so longer bonds may be left out.", "The study in r²SCAN has these doubts, which the hybrid hasn't tested. With the Fermi level at the conduction-band bottom, Ag on Mg's site and a distant vacancy of Ag together cost 0.6 eV less, so there this vacancy may turn into such a pair.", "In r²SCAN another spin lay about as low at a charge of 0. The hybrid wasn't run with that spin, so such a charge may be more stable than it seems here.", "HSE06 often makes so wide a gap too narrow, by a few tenths of an eV or, in the widest, by over 2 eV, so levels may lie further from one edge or both than is given, and one just inside the true gap may be missed."]}, "run_times": {"this_property": ["Our DFT code, r²SCAN single point, 2 runs (8 atoms): 10 s (36 k-points) and 26 s (147 k-points) on 4 vCPUs.", "Our DFT code, r²SCAN single point with band energies, 3 runs (8 atoms): from 5 s (75 k-points, bands at 4 k-points) to 17 s (36 k-points, bands at 39 k-points) on 4 vCPUs (Intel Xeon 6975P-C), summing to 30 s.", "Our DFT code, HSE06 single point with band energies (8 atoms, 75 k-points, bands at 3 k-points): 78 s on 16 vCPUs (AMD EPYC).", "Our DFT code, r²SCAN DFPT Γ-point phonons, permittivity and Born charges with their ground state (8 atoms, 75 k-points, 7×7×7 k-mesh for the density and further k-points of its own for the field's response): 43 s on 16 vCPUs (AMD EPYC).", "pydefect, finite-size charge corrections, 44 runs: 2 to 4 s each on 4 vCPUs, summing to 2.0 min.", "Its runs, timed or not, include those on the perfect crystal, and the semilocal search for the defect's structures."]}}